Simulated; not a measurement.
{"formula": "Ac(SH)S", "space_group": "P2_1/c", "property": "electric field gradients and quadrupole couplings", "method": {"name": "r²SCAN+rVV10", "program": "dft", "known_error": "In our tests on 74 crystals, 83 quadrupole couplings of various elements lay typically 10% from the measured ones, and within 25% four times in five, though small ones can be far off."}, "notes": ["The gradients are for atoms at rest. Vzz is the tensor's principal value of largest size. A coupling is the size of eQVzz/h, for the isotope's tabulated quadrupole moment Q (Stone, IAEA, INDC(NDS)-0833, 2021). A site's number counts its element's sites in the structure's order.", "We haven't compared a gradient at Ac with measurement, so the known error doesn't cover it.", "Our tests had no ²H.", "The values leave out spin–orbit coupling.", "The remaining notes are on the crystal's structure and ground state.", "The gap in r²SCAN+rVV10 is typically 20 to 30% too narrow, by our tests."], "caution": "Some of these results are doubtful; see the notes after them.", "structure": {"cell": {"a": 7.371, "b": 9.446, "c": 5.864, "beta": 102.28}, "sites": [["Ac", "4e", 0.2168, 0.091, 0.3014], ["H", "4e", 0.3428, 0.726, 0.8584], ["S", "4e", 0.0924, 0.1095, 0.7715], ["S", "4e", 0.4741, 0.6562, 0.7732]], "relaxed_in": "r²SCAN+rVV10", "starting_structure": "a calculated one from the Alexandria database"}, "values": {"sites": {"Ac": {"Vzz_1e21_V_per_m2": -16.6, "asymmetry": 0.72}, "H": {"Vzz_1e21_V_per_m2": 2.12, "asymmetry": 0.04, "isotope": "2H", "quadrupole_coupling_size_MHz": 0.147, "highest_NQR_line_MHz": 0.112}, "S1": {"Vzz_1e21_V_per_m2": 1.31, "asymmetry": 0.83, "Vzz_axis": "towards a neighbouring Ac", "isotope": "33S", "quadrupole_coupling_size_MHz": 2.21, "highest_NQR_line_MHz": 1.22}, "S2": {"Vzz_1e21_V_per_m2": 16.2, "asymmetry": 0.24, "Vzz_axis": "towards a neighbouring H", "isotope": "33S", "quadrupole_coupling_size_MHz": 27.2, "highest_NQR_line_MHz": 13.7}}}, "ground_state": {"method": "r²SCAN+rVV10", "program": "dft", "energy_above_hull_meV_per_atom": 89, "magnetic_order": "none"}, "notes_on_the_results": {"notes": ["By Löwdin's projections, S1's p orbital along the axis of Vzz holds 1.54 electrons, and the two across it 1.57 each on average; S2's p orbital along the axis of Vzz holds 1.20 electrons, and the two across it 1.69 each on average. These counts move charge from anions to cations, so they compare only between sites with like neighbours, and to about 0.03 electron. In our tests such counts followed large changes of a gradient, but not always those of about 10%.", "Where the asymmetry is near 1, Vzz's sign and axis say little."]}, "run_times": {"this_property": ["r²SCAN+rVV10 single point with electric field gradients (16 atoms, 96 k-points): 17 s on 16 vCPUs (Intel Xeon).", "r²SCAN+rVV10 single point (16 atoms, 96 k-points): 23 s on 16 vCPUs (Intel Xeon).", "Together these used 11 vCPU-minutes."]}}